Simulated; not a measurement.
{"formula": "CaIr2O6", "space_group": "P-31m", "property": "magnetocrystalline anisotropy and orbital moments", "method": {"name": "r²SCAN with spin–orbit coupling, in the projected form, by second variation, without the spins' canting", "program": "dft", "known_error": "Our tests hardly cover such a crystal, and so don't give its error. r²SCAN has no unique form for spins that can tilt. On 60 random magnets with small cells, in the DFT code but with older PAW data and coarser k-meshes, the spin–orbit part in its multicollinear form, which we trust less, differed from the projected form's by a median of 21%, and had the other sign for 6."}, "notes": ["These values belong to the calculated collinear order, which may well not be the real one, and another order would have others.", "With 4d and 5d ions we have set three insulators against measurements, whose sizes are uncertain by a factor of two or three. For SrRu₂O₆ and NaOsO₃ r²SCAN gave the measured easy axis, but a smaller size, by up to about five times, or fifteen with canting left out. For (NH₄)₂ReF₆, with rubidium standing in for its ammonium, it gave about twice the size that a powder's susceptibility suggests, and the other sign.", "The anisotropy is for 0 K, and includes the dipolar energy. We haven't tested the orbital moments against measurements.", "The remaining notes are on the crystal's structure and ground state.", "The magnetic orders were compared without spin–orbit coupling, which is strong on Ir, and can change which is lowest.", "r²SCAN can choose the wrong magnetic order, or give one to a crystal that really has none."], "caution": "Some of these results are doubtful; see the notes after them.", "values": {"anisotropy_constant_MJ_per_m3": 0.07, "anisotropy_energy_meV_per_magnetic_atom": 0.025, "hard_axis": "[3 0 −2]", "direction_is_clear_of_the_known_error": false, "orbital_moments_μB": {"spins along [120]": {"Ir": 0.137, "O": 0.023}, "spins along [0.60 0 1]": {"Ir": 0.075, "O": 0.027}}}, "structure": {"cell": {"a": 5.214, "c": 4.92}, "sites": [["Ca", "1a", 0, 0, 0], ["Ir", "2d", "1/3", "2/3", 0.5], ["O", "6k", 0.3651, 0, 0.2882]], "relaxed_in": "r²SCAN", "starting_structure": "a calculated one, made by putting other elements into a structure from the Materials Project or the Crystallography Open Database and relaxing it with the learned potential PET-OMat"}, "ground_state": {"method": "r²SCAN", "program": "dft", "energy_above_hull_meV_per_atom": 14, "magnetic_order": "antiferromagnetic", "kind_of_order_is_decided_in_this_method": false}, "notes_on_the_results": {"notes": ["These values may be far off, even in sign, since it is an insulator whose Ir has a d orbital of the minority spin that is 80% full.", "In the calculated order, spins are opposed in 1/3 of the Ir–Ir pairs at 3.01 Å. The real crystal's pattern can be another.", "Spin–orbit coupling is added to the collinear state by second variation. In r²SCAN the spin moments within atomic spheres are Ir ±0.73; O ±0.25 and 0.00 μB. Without spin–orbit coupling, and on a rough k-mesh, the gap is about 0.5 eV.", "The easiest direction comes out as [120]. Spins along [0.60 0 1] cost 0.03 meV per magnetic atom more, and along [3 0 −2], the hardest, 43.11. The barrier between the first two is K = 0.07 MJ/m³. K is less than semilocal functionals usually miss by in an insulator, so which direction is easier isn't settled. The order has less symmetry than the crystal, and this is for the domain whose spins are reversed by the shortest step along [110] and kept by that along a.", "In meV per magnetic atom, the energy along [0.60 0 1] less that along [120] is made of +0.0303 from spin–orbit coupling in second variation and −0.0048 from the dipolar fields between the atoms (without a sample's shape). Half the change in each element's spin–orbit energy is Ca −0.0174, Ir +0.8930, O +0.0117. That splits what two elements cause together equally between them, and would add up to the first part if second order were exact. Here the shares add up to +0.8872, which is far from it, so they are at best a rough guide to which element causes the anisotropy.", "Orbital moments are means over a site's atoms, projected on orthogonalised (Löwdin) atomic orbitals, in second variation, and positive where parallel to the atom's spin.", "The elements' parts add up to far more than the first part, as second order isn't enough, so second variation may be far off a self-consistent result.", "The dipolar part is summed over the spin density of the run without spin–orbit coupling. It leaves out each atom's field on itself, taking an atom to be all the points that lie nearest to it. With touching spheres as the atoms, it would be −0.0057 meV per magnetic atom, in place of −0.0048.", "In its projected form, r²SCAN sees the spin density only along the direction that is being tested, so a tilt of the spins away from that direction has no exchange field. Symmetry lets the spins cant when they lie along some of these directions. The projected form leaves out the energy of that canting, which can exceed the whole anisotropy, and reverse its sign. Second variation in the multicollinear form, which includes canting but can also give an ion a false anisotropy, above all one of spin ½, would make the whole energy along [0.60 0 1] less that along [120] −2.00 meV per magnetic atom, in place of +0.03, and [0.62 0 1] the easiest direction.", "The finest k-mesh has 2,025 points, with a smearing of 0.05 eV. The directions are compared by their free energies at that smearing. The PAW data and the cutoff, of 627 eV, are the defaults of the DFT code.", "The remaining notes are on the crystal's structure and ground state.", "Another structure of this formula, one built by analogy with a form of CaTa₂O₆, in space group Pnma, lies 11 meV per atom below the crystal.", "The magnetic order is undecided, since the states that were compared may fill their orbitals differently.", "In its magnetic order, a distortion strains the crystal by up to 1.4% and shifts atoms by up to 0.02 Å, which is averaged out in the structure that is given.", "Without a U, the gap in r²SCAN of a compound with moments on an open d shell can be several times too narrow.", "By the formula's charges, its Ir has four 5d electrons, and in an octahedron spin–orbit coupling usually leaves such an ion with no moment (J = 0). So the real crystal may well have no moments on Ir, and no order of them. In our tests K₂OsBr₆ and Ba₂YIrO₆ kept their moments even with the coupling, though both are really non-magnetic (Warzanowski et al., doi:10.1103/PhysRevB.108.125120, 2023; and Hammerath et al., arXiv:1707.06027, 2017)."]}, "run_times": {"this_property": ["r²SCAN single point (18 atoms, 75 k-points, spin-polarised): 40 s on 4 vCPUs (Intel Xeon).", "NumPy and SciPy, dipolar sum over the spin density: 20 s on 4 vCPUs (Intel Xeon).", "r²SCAN single point with force-theorem magnetic anisotropy, continued from the converged state, 3 runs (18 atoms, 75 k-points, spin-polarised): from 11 min (600-point k-mesh for the non-self-consistent bands) to 25 min (2,025-point k-mesh for the non-self-consistent bands) on 4 vCPUs (Intel Xeon), summing to 49 min.", "Together these used 3.3 vCPU-hours."]}}